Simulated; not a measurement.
{"formula": "CeAgSb2", "space_group": "P4/nmm", "property": "a calculation that gave no result", "of": {"calculation": "magnetocrystalline anisotropy", "settings": {"functional": "r2SCAN", "self-consistent": false}}, "method": {"name": "magnetocrystalline anisotropy, for the crystal as relaxed in r²SCAN+rVV10", "program": "dft"}, "notes": ["The remaining notes are on the crystal's structure and ground state.", "r²SCAN leaves the 4f electron of trivalent Ce at the Fermi level, which can make an insulator a metal. A partly filled 4f shell has several states in r²SCAN, and a calculation can end in one that is up to 0.1 eV per atom above the lowest.", "r²SCAN+rVV10 can give a metal moments that are too large, or that the real one lacks, and can choose the wrong order."], "caution": "The crystal's structure or ground state is in some doubt; see the notes after the results.", "structure": {"origin_choice": 2, "cell": {"a": 4.359, "c": 10.762}, "sites": [["Ce", "2c", 0.25, 0.25, 0.2634], ["Ag", "2a", 0.75, 0.25, 0], ["Sb", "2b", 0.75, 0.25, 0.5], ["Sb", "2c", 0.25, 0.25, 0.8263]], "relaxed_in": "r²SCAN+rVV10", "starting_structure": "a measured one from the Crystallography Open Database"}, "ground_state": {"method": "r²SCAN+rVV10", "program": "dft", "energy_above_hull_meV_per_atom": 0, "magnetic_order": "antiferromagnetic", "kind_of_order_is_decided_in_this_method": false}, "notes_on_the_results": {"notes": ["The anisotropy is not settled, since the spins' response to spin–orbit coupling could not be solved.", "The remaining notes are on the crystal's structure and ground state.", "The magnetic order is undecided, since the states that were compared may fill their orbitals differently."]}, "run_times": {"this_calculation": ["r²SCAN single point with force-theorem magnetic anisotropy, stopped by an error (16 atoms, 108 k-points, spin-polarised): 2.6 min on 16 vCPUs (AMD EPYC)."]}}